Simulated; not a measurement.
{"formula": "BiPoCl", "space_group": "P3m1", "property": "electric field gradients and quadrupole couplings", "method": {"name": "r²SCAN+rVV10", "program": "dft", "known_error": "In our tests on 74 crystals, 83 quadrupole couplings of various elements lay typically 10% from the measured ones, and within 25% four times in five, though small ones can be far off."}, "notes": ["The gradients are for atoms at rest. Vzz is the tensor's principal value of largest size. A coupling is the size of eQVzz/h, for the isotope's tabulated quadrupole moment Q (Stone, IAEA, INDC(NDS)-0833, 2021, and for Bi arXiv:2503.19488). The gradients are calculated with harder PAW data than usual, which can change the gradients at elements other than Bi by about a tenth.", "Spin–orbit coupling is left out, which can move the gradients at and beside Bi and Po. In our tests it moved some heavy elements' by next to nothing, and Bi's in Bi₂Se₃ by over half.", "The remaining notes are on the crystal's structure and ground state.", "Nearly all the compounds of Po from which the hull is built are copies of like elements' compounds, so a missing competing phase is likelier than usual.", "Without spin–orbit coupling, the gap in r²SCAN+rVV10 of a compound of Pb, Bi or Po can be far wider than the real one, as it is in PbTe and Bi₂Te₃.", "With spin–orbit coupling a gap in r²SCAN+rVV10 is usually too narrow, so it needn't be nearer the real one than the gap without."], "values": {"sites": {"Bi": {"Vzz_1e21_V_per_m2": -0.62, "asymmetry": 0.0, "Vzz_axis": "along c", "isotope": "209Bi", "quadrupole_coupling_size_MHz": 6.35, "highest_NQR_line_MHz": 1.06}, "Po": {"Vzz_1e21_V_per_m2": 0.23, "asymmetry": 0.0}, "Cl": {"Vzz_1e21_V_per_m2": 0.3, "asymmetry": 0.0, "isotope": "35Cl", "quadrupole_coupling_size_MHz": 0.596, "highest_NQR_line_MHz": 0.298}}}, "structure": {"cell": {"a": 4.312, "c": 6.252}, "sites": [["Bi", "1a", 0, 0, 0], ["Po", "1b", "1/3", "2/3", 0.2906], ["Cl", "1c", "2/3", "1/3", 0.7259]], "relaxed_in": "r²SCAN+rVV10", "starting_structure": "a guess, made by putting other elements into another crystal's structure, with its cell estimated from like compounds, by learned potentials and a fit to DFT's volumes"}, "ground_state": {"method": "r²SCAN+rVV10", "program": "dft", "energy_above_hull_meV_per_atom": 0, "magnetic_order": "none"}, "notes_on_the_results": {"notes": ["By Löwdin's projections, Bi's p orbital along the axis of Vzz holds 0.83 electrons, and the two across it 0.83 each on average. These counts move charge from anions to cations, so they compare only between sites with like neighbours, and to about 0.03 electron. In our tests an imbalance of under 0.2 electron followed the gradient poorly."]}, "run_times": {"this_property": ["r²SCAN+rVV10 single point with electric field gradients (3 atoms, 450 k-points, 800 eV cutoff): 22 s on 4 vCPUs (Intel Xeon).", "r²SCAN+rVV10 single point (3 atoms, 450 k-points): 24 s on 4 vCPUs (Intel Xeon).", "Together these used 3.1 vCPU-minutes."]}}